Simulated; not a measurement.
{"formula": "Sr3Ir2H12", "space_group": "P-3m1", "property": "relaxed structure and formation energy", "method": {"name": "r²SCAN", "program": "dft", "known_error": "On compounds other than oxides and halides in our tests, it missed measured formation enthalpies by 0.06 eV per atom and volumes by 1.6% on average. Its competing phases and elements may have used any of our builds. Put on one zero, their energies agreed within 0.13 meV per atom in nine of ten, but about one magnetic run in fifty ended in another state."}, "notes": ["A learned potential took the relaxation's first steps, and DFT finished it. No distortion of lower symmetry was looked for, except any that an order of spins or orbitals brings, so the crystal may be unstable against one.", "The values with spin–orbit coupling rest on a further run, with no atom moved. All the others leave it out.", "The hull is built from a list of measured and predicted phases of these elements, in the same method. Most of those were relaxed by a learned potential and then loosely by DFT, which in a few left the potential's cell as it was.", "In our tests the cohesive energies of 22 transition metals missed by 0.4 eV per atom on average, and a compound carries its elements' errors in proportion.", "The formation energy leaves out zero-point energy, which matters with so much hydrogen.", "A label such as Sr1 counts that element's sites, in the structure's order.", "The formation energy is relative to fcc Sr (ferromagnetic in r²SCAN, unlike the real metal; the moments lower that metal by about 8 meV per Sr atom), fcc Ir and H₂ molecules.", "Our list of phases has no other structure of this formula, so none was compared.", "The gap in r²SCAN is typically 20 to 30% too narrow, by our tests.", "With spin–orbit coupling a gap in r²SCAN is usually too narrow, so it needn't be nearer the real one than the gap without."], "structure": {"cell": {"a": 5.191, "c": 8.509}, "sites": [["Sr", "1a", 0, 0, 0], ["Sr", "2d", "1/3", "2/3", 0.3609], ["Ir", "2d", "1/3", "2/3", 0.7528], ["H", "6i", 0.1798, 0.8202, 0.641], ["H", "6i", 0.4809, 0.5191, 0.87]], "relaxed_in": "r²SCAN", "before_relaxation": {"source": "a guess, made by putting other elements into another crystal's structure, and relaxing or resizing it with learned potentials", "space_group": "P-3m1", "cell": {"a": 5.226, "c": 8.512}, "sites": [["Sr", "1a", 0, 0, 0], ["Sr", "2d", "1/3", "2/3", 0.3559], ["Ir", "2d", "1/3", "2/3", 0.7524], ["H", "6i", 0.1809, 0.8191, 0.6407], ["H", "6i", 0.4792, 0.5208, 0.8704]]}}, "values": {"formation_energy_eV_per_atom": -0.68, "energy_above_hull_meV_per_atom": 0, "cohesive_energy_eV_per_atom": 3.48, "band_gap_eV": 3.84, "gap_is_direct": false, "least_direct_gap_eV": 3.91, "density_g_per_cm3": 5.52, "volume_Å3_per_atom": 11.68, "magnetic_order": "none", "formation_energy_with_spin_orbit_eV_per_atom": -0.678, "band_gap_with_spin_orbit_eV": 3.62, "least_direct_gap_with_spin_orbit_eV": 3.65, "dimensions_of_bonding": 3, "is_polar": false, "nearest_neighbours_Å": {"Ir–H": 1.66, "Sr–H": 2.58}, "neighbours": {"Sr1": "12 H at 2.83 Å", "Sr2": "12 H (3 at 2.58, 6 at 2.60 and 3 at 2.75 Å) [SrH₁₂ cuboctahedron]", "Ir": "6 H (3 at 1.66 and 3 at 1.68 Å) [IrH₆ octahedron]", "H1": "1 Ir at 1.68 Å and 3 Sr (2 at 2.60 and 1 at 2.75 Å)", "H2": "1 Ir at 1.66 Å and 3 Sr (1 at 2.58 and 2 at 2.83 Å)"}, "shortest_distances_of_other_pairs_Å": {"Sr–Ir": 3.15, "Sr–Sr": 3.82}, "lowest_mixture_of_other_formulas": [{"formula": "Sr2IrH6", "space_group": "Fm-3m", "share_of_atoms": 0.794, "formation_energy_eV_per_atom": -0.679, "structure_is_from": "OQMD"}, {"formula": "H2", "share_of_atoms": 0.176}, {"formula": "Ir", "share_of_atoms": 0.029}], "energy_above_that_mixture_meV_per_atom": -141}, "notes_on_the_results": {"notes": ["Through its 12 H, Sr1 shares edges with 12 Sr and 6 Ir. Through its 12 H, Sr2 shares faces with 3 Sr and 4 Ir, edges with 3 Sr, and corners with 6 Sr. Through its 6 H, Ir shares faces with 4 Sr, and edges with 3 Sr.", "The relaxed crystal is itself among the listed phases, one built by analogy with a form of Ba₃Ir₂H₁₂.", "No moments survive from a start with parallel spins.", "The band gap is indirect, from a point near k = (0.21, 0.17, 0) to a point near k = (0, 0.46, 0.14). The least direct gap lies at a point near k = (0, 0.43, 0.16). Here k is in the reciprocal axes of the conventional cell."]}, "run_times": {"relaxation_and_ground_state": ["The learned potential PET-MAD, first guess at the structure, which DFT may not use (17 atoms): 16 s on 4 vCPUs (Intel Xeon).", "r²SCAN single point, 3 runs (17 atoms): from 4 s (36 k-points) to 10 s (75 k-points, spin-polarised) on 4 vCPUs (Intel Xeon), summing to 21 s.", "r²SCAN relaxation (17 atoms, 75 k-points, 5 steps): 7 s on 4 vCPUs (Intel Xeon).", "r²SCAN single point with band energies (17 atoms, 75 k-points, bands at 65 k-points): 5 s on 16 vCPUs (AMD EPYC).", "r²SCAN single point with band energies, 3 runs (17 atoms, 75 k-points): from 11 s (bands at 40 k-points) to 15 s (bands at 15 k-points) on 4 vCPUs (Intel Xeon), summing to 39 s.", "r²SCAN+SOC single point with band energies, 2 runs (17 atoms, 36 k-points): 8 s (with a search for the band edges over many further k-points) and 11 s (bands at 13 k-points) on 16 vCPUs (AMD EPYC).", "Together these used 12 vCPU-minutes."]}}